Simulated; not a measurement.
{"formula": "Rb3CeAc2Se6", "space_group": "C2/m", "property": "electric field gradients and quadrupole couplings", "method": {"name": "r²SCAN+rVV10", "program": "dft", "known_error": "In our tests on 74 crystals, none a known magnet or with a U, 83 quadrupole couplings lay typically 10% from the measured ones, but small ones can be far off, and in four salts with nearly degenerate d orbitals Fe's Mössbauer splittings were mostly 1.6 to 3 times too large."}, "notes": ["The gradients are for atoms at rest. Vzz is the tensor's principal value of largest size. A coupling is the size of eQVzz/h, for the isotope's tabulated quadrupole moment Q (Stone, IAEA, INDC(NDS)-0833, 2021). A site's number counts its element's sites in the structure's order.", "Spin–orbit coupling is left out, which can move the gradients at and beside Ce. In our tests it moved some heavy elements' by next to nothing, and Bi's in Bi₂Se₃ by over half.", "We haven't compared a gradient at Ac with measurement, so the known error doesn't cover it.", "The gradients are those of the magnetic state, whose order, uneven filling of the orbitals or slight distortion can give a site a gradient or an asymmetry that the structure's symmetry forbids. Where it makes a site's atoms differ, the largest is given. An NQR line leaves out the hyperfine field of that order, which would split it.", "The remaining notes are on the crystal's structure and ground state.", "r²SCAN leaves the 4f electron of trivalent Ce at the Fermi level, which can make an insulator a metal. A partly filled 4f shell has several states in r²SCAN, and a calculation can end in one that is up to 0.1 eV per atom above the lowest.", "r²SCAN+rVV10 can choose the wrong magnetic order, or give one to a crystal that really has none."], "caution": "The crystal's structure or ground state is in some doubt; see the notes after the results.", "structure": {"cell": {"a": 7.825, "b": 13.555, "c": 8.316, "beta": 108.32}, "sites": [["Rb", "2a", 0, 0, 0], ["Rb", "4g", 0, 0.3321, 0], ["Ce", "2d", 0, 0.5, 0.5], ["Ac", "4h", 0, 0.1666, 0.5], ["Se", "4i", 0.2461, 0, 0.7082], ["Se", "8j", 0.2313, 0.3382, 0.7083]], "relaxed_in": "r²SCAN+rVV10", "starting_structure": "a calculated one from the Alexandria database"}, "values": {"sites": {"Rb1": {"Vzz_1e21_V_per_m2": -3.39, "asymmetry": 0.12, "Vzz_axis": "at 43° to its shortest bond (to Se)", "isotope": "87Rb", "quadrupole_coupling_size_MHz": 11.0, "highest_NQR_line_MHz": 5.49}, "Rb2": {"Vzz_1e21_V_per_m2": -3.2, "asymmetry": 0.01, "Vzz_axis": "at 42° to its shortest bond (to Se)", "isotope": "87Rb", "quadrupole_coupling_size_MHz": 10.3, "highest_NQR_line_MHz": 5.17}, "Ce": {"Vzz_1e21_V_per_m2": null}, "Ac": {"Vzz_1e21_V_per_m2": 11.7, "asymmetry": 0.01}, "Se1": {"Vzz_1e21_V_per_m2": 1.19, "asymmetry": 0.04}, "Se2": {"Vzz_1e21_V_per_m2": 1.2, "asymmetry": 0.11}}}, "ground_state": {"method": "r²SCAN+rVV10", "program": "dft", "energy_above_hull_meV_per_atom": 3, "magnetic_order": "ferromagnetic", "kind_of_order_is_decided_in_this_method": false}, "notes_on_the_results": {"notes": ["In 10²¹ V/m², Vzz comes out as +2.75 (asymmetry 0.04) at Ce. That isn't given as a value, since the f shell may be partly filled, and this calculation can't be relied on for which of its orbitals are filled.", "The remaining notes are on the crystal's structure and ground state.", "The magnetic order is undecided, since the lowest states are too close to rank with confidence. The spins lie 7.8 Å or more apart and hardly couple, so they would be paramagnetic at all but the lowest temperatures.", "Beside the open 4f shell of trivalent Ce, the gap in r²SCAN+rVV10 usually opens at the 4f levels, and one of this size was typically a third of HSE06's in our tests."]}, "run_times": {"this_property": ["r²SCAN+rVV10 single point with electric field gradients (12 atoms, 100 k-points, spin-polarised): 38 s on 16 vCPUs (AMD EPYC)."]}}